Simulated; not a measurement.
{"formula": "BaPd(SO4)2", "space_group": "C2/m", "property": "point defect", "of": {"defect": "Y on Ba's site"}, "method": {"name": "r²SCAN supercell at one k-point, searched from several starting structures in PBEsol, relaxed in VASP, given its energies by single points in our DFT code, corrected for its size, and set against HSE06's band edges", "program": "VASP 6.6.1 for the supercells' structures, with our DFT code for their energies, our DFT code for the band edges and the permittivity, and pydefect 0.10.1 for the correction", "known_error": "Twenty donors' levels were 0.15 eV from measured ones on average, but the seven deeper than 0.1 eV were 0.4 off and the worst 1.4; formation energies were 0.5 eV off for Schottky and Frenkel pairs, nearly all in halides, and a like calculation of neutral oxygen vacancies was 0.8 eV off. All those tests but the oxygen vacancies' had VASP's energies for the supercells, and not our DFT code's. The cells weren't relaxed again in our DFT code, which would usually change the energies only slightly. A capture's relaxation and emission peak are more sensitive to that."}, "notes": ["Charges from +1 to −1 were calculated, in a supercell of 48 atoms whose images lie 9.6 Å apart. There, at one mean-value k-point, away from Γ, VASP relaxed eleven defect structures with PBEsol, and then, with r²SCAN, the best at each charge that the defect held. A relaxation stops, often at its first step in the second functional, once it is predicted to gain under 4 meV more in the first or 8 meV in the second, and that gain is counted. One that runs out of steps may have up to 50 meV left. The size correction (after Kumagai and Oba) uses a static permittivity of 4.9 to 8.3 by axis.", "The remaining notes are on the crystal's structure and ground state.", "In our tests on compounds of Rh, Ir, Pd, Pt or Au with oxygen or a halogen, the gap in r²SCAN was typically 30 to 50% narrower than HSE06's, which may itself be too wide."], "caution": "Some of these results are doubtful; see the notes after them.", "structure": {"cell": {"a": 10.408, "b": 5.069, "c": 8.14, "beta": 118.7}, "sites": [["Ba", "2a", 0, 0, 0], ["Pd", "2c", 0, 0, 0.5], ["S", "4i", 0.406, 0, 0.232], ["O", "4i", 0.285, 0, 0.2724], ["O", "4i", 0.3637, 0, 0.0317], ["O", "8j", 0.0027, 0.2606, 0.314]], "relaxed_in": "r²SCAN", "starting_structure": "a calculated one from the Alexandria database"}, "values": {"host_band_gap_eV": 3.33, "stable_charges": [1, 0], "further_charges_may_be_stable": true, "transition_levels": [{"charges": "+1/0", "above_valence_band_eV": 1.65, "below_conduction_band_eV": 1.68}], "formation_energy_with_fermi_level_at_valence_band_top_eV": {"+1": -0.11, "0": 1.54}, "formation_energy_with_fermi_level_in_mid_gap_eV": 1.54, "growth_for_these_energies": {"favours_the_defect": "most", "chemical_potentials_from_elements_at_0_K_eV": {"Y": -10.1, "Ba": -8.29}, "in_equilibrium_with": ["the phases into which the crystal would decompose, in its place", "elemental Pd", "solid BaSO₄ from the Materials Project", "solid PdSO₄ from OQMD", "solid Y₂(SO₄)₃ from the Materials Project"]}, "unpaired_electrons": {"+1": 0, "0": 1}, "capture_of_a_carrier": {"charge_before": 1, "captures": "electron", "zero_phonon_line_eV": 1.68, "relaxation_energy_eV": null, "mean_phonon_energy_meV": null, "huang_rhys_factor": null, "classical_barrier_to_nonradiative_capture_eV": null, "emission_peak_if_radiative_eV": null, "emission_width_at_300_K_eV": null}}, "ground_state": {"method": "r²SCAN", "program": "our DFT code", "energy_above_hull_meV_per_atom": 25, "magnetic_order": "none"}, "notes_on_the_results": {"notes": ["Aligned by the mean electrostatic potential, HSE06's valence-band top lies 1.08 eV below r²SCAN's, and its conduction-band bottom 0.68 eV above r²SCAN's, whose gap is 1.57 eV with the supercell's settings. Unless it is said below, a deep level stays put while those edges move, so its depth changes by that edge's shift.", "The formation energies and levels are from single points in our DFT code with r²SCAN, at the same k-point, on the structures that VASP relaxed: the perfect cell's and the defect's at charges of +1, 0 and −1. The elements' energies are our DFT code's too, as the chemical potentials are. The structures, the spins, the orbitals that decide which states count and the relaxation that follows a capture are VASP's. So are r²SCAN's own gap and band edges above, and the energy by which the perfect crystal traps a carrier, which therefore compares only roughly with the energies here.", "At a charge of +1, it has 8 O at 2.33 to 2.79 Å, where Ba had 10 O at 2.72 to 2.98 Å (of which 2 O are now 3.66 to 3.69 Å away), and lies 0.3 Å off the site, and 3 O atoms have moved 0.7 to 0.9 Å off their sites. At a charge of 0, with one unpaired electron and 86% of the atoms' spin on one Pd, it has 8 O at 2.26 to 2.80 Å, where Ba had 10 O at 2.72 to 2.98 Å (of which 2 O are now 3.74 to 3.79 Å away), and lies 0.5 Å off the site, and one O atom has moved 1.2 Å towards the defect's site.", "These energies put the crystal 25 meV per atom above its competing phases of other formulas, which is within the functional's error, so it is taken as level with them, which narrows the chemical potentials' range or fixes them.", "At a charge of +1 the defect can capture an electron from the conduction-band bottom, which frees 1.68 eV. The energy that the atoms then give to phonons is uncertain, since before they move the captured carrier may lie partly in a band, so it isn't given, and nor is what follows from it. Any error in HSE06's gap passes into these energies. The electron is taken from its band's edge, though by this method it first traps itself in this crystal, by 0.86 eV, which would lower the zero-phonon line by as much.", "At a charge of −1 the extra electrons spread widely from each of the search's usual starting structures that settled in PBEsol, whose conduction band lies too low. So four distorted starting structures were relaxed again at a k-point where that band lies 0.09 eV higher. The lowest structure that kept those electrons localised gave no such state back at the usual k-point, with its atoms held. A DX centre isn't ruled out.", "With the Fermi level at the valence-band top, the formation energy is 6.13 eV at a charge of −1. By these runs that charge is never stable, and in a larger cell the defect may not keep it.", "O₂ is taken as no richer than at 1000 K and 1 bar, and all else is at 0 K. With the Fermi level less than 0.11 eV above the valence-band top its energy is below zero, so it would form until it had pushed the Fermi level back.", "Only the nearest neighbours are listed, so longer bonds may be left out. Where Y has a partly filled d shell, its levels are less sure, since r²SCAN misplaces such a shell. In such a compound of Pd, HSE06's gap may be too wide as well as too narrow, and the levels' depths err with it. The edges' error also passes into the formation energies of charged states, and of those with a shallow or localised carrier."]}, "run_times": {"this_property": ["Our DFT code, r²SCAN single point (12 atoms, 60 k-points): 12 s on 4 vCPUs (Intel Xeon).", "Our DFT code, HSE06 single point with band energies (12 atoms, 60 k-points, bands at 2 k-points): 52 s on 16 vCPUs (Intel Xeon).", "Our DFT code, r²SCAN single point with band energies (12 atoms, 100 k-points, bands at 4 k-points): 12 s on 4 vCPUs (Intel Xeon).", "Our DFT code, r²SCAN DFPT Γ-point phonons, permittivity and Born charges with their ground state (12 atoms, 100 k-points, further k-points of its own for the field's response): 56 s on 16 vCPUs (Intel Xeon).", "pydefect, finite-size charge corrections, 12 runs: 2 to 4 s each on 4 vCPUs, summing to 30 s.", "Our DFT code, r²SCAN single point, 4 runs (48 atoms, 1 k-point): from 32 s to 79 s (spin-polarised) on 4 vCPUs (Intel Xeon), summing to 3.3 min.", "Its runs, timed or not, include those on the perfect crystal, and any on an element, but not those behind its hull of competing phases."]}}